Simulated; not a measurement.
{"formula": "Cs3Rb3MgF8", "space_group": "R-3m", "property": "refractive index and optical absorption", "method": {"name": "r²SCAN by independent particles, moved to HSE06's gap, without excitons, local fields, phonons or spin–orbit coupling", "program": "dft", "known_error": "In our tests on 54 crystals with direct gaps over 1.2 eV, it missed the refractive index measured below the gap by 3% on average, while Abbe numbers were about a quarter too high, and absorption near the edge was often only half the measured."}, "notes": ["The onsets rest on HSE06's gap, which is too narrow in such halides, and leave out excitons, which lower a real edge and so take back part of that error. In our tests on five, that gap lay from 1.5 eV under the measured edge of absorption to 0.3 above it.", "The remaining notes are on the crystal's structure and ground state.", "The gap of a halide in r²SCAN is typically 25 to 35% too narrow, by our tests."], "structure": {"cell": {"a": 7.857, "c": 19.992}, "sites": [["Cs", "9d", 0.5, 0, 0.5], ["Rb", "9e", 0.5, 0, 0], ["Mg", "3a", 0, 0, 0], ["F", "6c", 0, 0, 0.2568], ["F", "18h", 0.1244, 0.8756, 0.0586]], "relaxed_in": "r²SCAN", "starting_structure": "a calculated one from the Alexandria database"}, "values": {"refractive_index_at_long_wavelengths": 1.44, "electronic_permittivity": 2.08, "refractive_index_at_589_nm": 1.45, "birefringence_at_long_wavelengths": 0.001, "birefringence_at_589_nm": 0.001, "abbe_number": 84, "onset_of_direct_absorption_at_1_per_μm_eV": 6.62, "onset_above_band_gap_eV": 0.31, "onset_of_direct_absorption_at_10_per_μm_eV": 9.4, "direct_absorption_at_589_nm_per_μm": 0, "efficiency_of_an_ideal_solar_cell_0.5_μm_thick_by_direct_absorption_percent": 0.0}, "ground_state": {"method": "r²SCAN", "program": "dft", "energy_above_hull_meV_per_atom": 59, "magnetic_order": "none"}, "notes_on_the_results": {"notes": ["Every transition is moved up by 1.11 eV, which makes the least direct gap 6.32 eV, as in HSE06. That is also its band gap.", "The transition across r²SCAN's least direct gap, at Γ, is weak: its Kane energy 2|p|²/m is 0.22 eV, as a mean over polarisations (0.00 across c and 0.66 along c). No transition at that point up to 3.0 eV higher has a mean Kane energy of 1 eV.", "Direct absorption that is under 1 per μm, but can still matter in a thick piece, begins at the least direct gap of 6.32 eV.", "Some polarisation reaches 1 per μm at 6.47 eV, and at 6.66 eV all of them do, a spread of 0.19 eV. By axis, it is first reached at 6.66 eV across c and 6.47 eV along c.", "Up to 13 eV, the mean ε₂, smoothed by 0.1 eV, has a peak of 2.0 at 11.2 eV."]}, "run_times": {"this_property": ["HSE06 single point with band energies (15 atoms, 16 k-points, bands at 3 k-points): 20 s on 16 vCPUs (Intel Xeon).", "r²SCAN single point with independent-particle optics (15 atoms, 4×4×4 k-mesh, 126 bands, k·p interpolation between the k-points): 70 s on 4 vCPUs (Intel Xeon).", "r²SCAN single point with independent-particle optics (15 atoms, 4×4×4 k-mesh, 1 k-point for the optics, 38 empty bands): 39 s on 4 vCPUs (Intel Xeon).", "Together these used 13 vCPU-minutes."]}}